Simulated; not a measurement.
{"formula": "Sc2CuAl9", "space_group": "P4/mmm", "property": "orbital make-up of the electronic states", "method": {"name": "r²SCAN, with Löwdin's projections of the states", "program": "our DFT code", "known_error": "In our tests on 61 crystals, our DFT code and VASP agreed within 0.05 eV on a centre and 1 point on a share nine times in ten, but another choice of orbitals often changes a share by 10 to 60% of itself, and typically moves a centre by 0.1 eV, or by 0.3 for an early metal's d and 0.7 for a metal's p."}, "notes": ["Our DFT code projects the states on free atoms' orbitals, made orthogonal by Löwdin's method, and our own script averages over energy, so counts and shares are approximate.", "A shell's centre is the mean energy of the middle 80% of its filled states, over all its element's atoms, and its marks are the means around their 10% and 90% points. Its count includes its share of the bonds, so a formally empty shell has one too.", "Energies are from the Fermi level, and states are counted down to −12 eV, or −17 for Sc 3d and Al 3p. A shell may have gaps between its marks, so its centre is a mean and needn't be a level. Weight in a distant band can pull a mark far out, and the centre too.", "Densities of states are of both spins, and are converged to about 5%, except beside narrow peaks and in dips. Those at the Fermi level are averaged over about 0.1 eV, so beside a steep edge they take in its tail.", "The rest of the states lies in shells that aren't named, such as most elements' outer s, or in no orbital, as between the atoms. Most metals' empty p shells aren't projected on, so their neighbours' counts and shares take in part of that weight.", "The d shell of Sc is wide enough to take in part of the neighbours' states, so its weight in the filled states and at the Fermi level can be too high."], "structure": {"cell": {"a": 4.037, "c": 12.016}, "sites": [["Sc", "2g", 0, 0, 0.329], ["Cu", "1a", 0, 0, 0], ["Al", "1c", 0.5, 0.5, 0], ["Al", "2e", 0, 0.5, 0.5], ["Al", "2h", 0.5, 0.5, 0.3293], ["Al", "4i", 0, 0.5, 0.1529]], "relaxed_in": "r²SCAN", "starting_structure": "a calculated one from the Alexandria database"}, "values": {"filled_shells": {"Sc 3d": {"electrons_per_atom": 2.2, "centre_eV": -2.16, "lower_mark_eV": -5.3, "upper_mark_eV": -0.5}, "Cu 3d": {"electrons_per_atom": 9.7, "centre_eV": -4.04, "lower_mark_eV": -5.0, "upper_mark_eV": -2.8}, "Al 3p": {"electrons_per_atom": 2.2, "centre_eV": -4.06, "lower_mark_eV": -8.3, "upper_mark_eV": -1.1}}, "states_at_the_fermi_level_per_eV_per_atom": 0.33, "mean_states_per_eV_per_atom_in_ranges_from_the_fermi_level": {"−1.5 to 0 eV": 0.35, "−0.3 to 0 eV": 0.27, "0 to 0.3 eV": 0.38, "0 to 1.5 eV": 0.47}, "shares_at_the_fermi_level_percent": {"Al 3p": 43, "Sc 3d": 22, "Cu 3d": 3, "the rest": 32}, "states_at_the_fermi_level_per_eV_per_atom_of_its_element": {"Sc 3d": 0.44, "Cu 3d": 0.13, "Al 3p": 0.19}}, "ground_state": {"method": "r²SCAN", "program": "our DFT code", "energy_above_hull_meV_per_atom": 73, "magnetic_order": "none"}, "notes_on_the_results": {"notes": ["Within 1.5 eV of the Fermi level the density of states, per eV and atom and averaged over about 0.1 eV, is highest (0.55) at +1.00 eV. Within 1.5 eV of the Fermi level it is lowest (0.22) at −0.35 eV."]}, "run_times": {"this_property": ["Our DFT code, r²SCAN single point with density of states (12 atoms, 243 k-points, 1,536-point k-mesh for the density of states): 12 s on 16 vCPUs (AMD EPYC)."]}}